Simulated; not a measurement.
{"film": "amorphous InGaZnO₄", "defect": "an oxygen vacancy", "method": "Plane-wave PAW DFT in VASP 6.6.1, with the potentials In_d, Ga_d_GW, Zn, O and H, at 450 eV, in a periodic amorphous cell of about 72 metal atoms, made self-consistent at the one k-point (¼, ¼, ¼). Each run begins with a rough one in PBEsol, which in a charged cell gives a BRMIX warning, as it starts from neutral atoms. Every run is a single point at a structure that r²SCAN relaxed in our DFT code, in a cell that a learned potential had quenched. A defect's structure is a minimum from a search about one site. It needn't be the lowest there, nor its charge the stable one. The cell has one defect for about 100 O, and a uniform background cancels any charge. Its O are matched to the perfect film's by the least movement, which also names any vacant site, and a distance from the defect is from the nearest of that site and its H. r²SCAN and LAK are meta-GGAs, and HSE06 is a screened hybrid. A shift is a core electron's binding energy, as XPS sees it, less its element's mean in the perfect cell. An initial-state shift has no hole, and is that of the depth of r²SCAN's 1s level, for the metals too. A shift with the hole comes from the cost in total energy of taking an electron from one atom's O 1s, In 3d, Ga 2p or Zn 2p shell and out of the cell, while the valence electrons relax, without spin, and the atoms and the other core electrons are held. That cost less the 1s level's depth is set against its mean over eight O, or two atoms of that metal, drawn at random from the perfect cell, and the difference is added to the initial-state shift. A defect's cell is aligned with the perfect one on the levels of the half of the atoms that lie furthest from the defect. The atoms described are any hydroxyl's O, the nearest metal to any H on metal and, where electrons are trapped, the nearby metal or pair of metals whose spheres gain most s electrons in r²SCAN. Beside an H, those must also match the metals that hold the electrons in our DFT code. If that leaves no O or no metal, the most changed one is added, which is that within 4 Å whose 1s level the defect moves most, up or down. In, Ga and Zn count as bonded to O within 2.65, 2.35 and 2.5 Å, and to H within 2.45, 2.2 and 2.25, and H to O within 1.3.", "film's_making": "The film is modelled by 8 cubic, periodic and stoichiometric cells of 168 atoms, with no surface and no hydrogen of their own. A learned potential cooled each from a melt, at 10 K/ps from 1,900 to 700 K, at no pressure. r²SCAN relaxed the cells to zero pressure, though a cube keeps a shear stress of about 1 GPa, and aged them: it put a vacancy (neutral, and +2) or a proton at each O, or a hydride beside each metal atom, relaxed, undid that and relaxed again, and kept any form that was over 0.04 eV lower with no O–O or metal–metal bond. A wider search can still find lower ones. A sputtered or ALD film isn't made so, and its structure may differ.", "known_errors": "An initial-state shift can have the wrong sign beside a defect: in our first 450 or so defects, r²SCAN's hole added 0.4 to 1.0 eV at a hydroxyl, and took 0.3 to 1.0 eV from a metal with trapped electrons, 0.2 ± 0.1 from a hydride's metal and 0.1 ± 0.2 from an O beside a vacancy. Beside a charged defect that was alone, with no free carriers, the shifts would be roughly 0.2 eV higher for each positive charge and lower for each negative one, which can be 100% of them, and that isn't added. The few drawn atoms leave the zero of the shifts with a hole unsure by about 0.04 eV, or 8% of a shift of 0.5 eV. In five defects' cells, a cutoff of 600 eV or four k-points moved r²SCAN's shifts by at most 0.01 eV, or 2% of their mean size. Between gases, such shifts were within about 5% of those of PySCF with all electrons, though each metal had only two or three gases. No larger cell was tried, and no second code has repeated a film.", "lab_check": "Against hydroxyls' measured O 1s shifts in eight crystalline hydroxides and oxyhydroxides, r²SCAN's were 14% (0.16 eV) off on average, mostly too small, which passes our bar of 25%. LAK's and HSE06's were 12% off. In amorphous InGaZnO₄, ZnGa₂O₄ and ZnAl₂O₄, seven separations of O 1s from a metal's line, less the same in that metal's own oxide, were 92% (0.23 eV) off in r²SCAN, which misses that bar, though the sources themselves scatter by 0.1 to 0.3 eV. The shifts of metal–metal bonds in GaSe and InSe had the right sign and were 33% too small, but are too few for a test. No shift at a vacancy or a hydride was checked.", "series": "XPS shifts: oxygen vacancies in amorphous InGaZnO₄", "cell": {"name": "cell 2, site 100", "atoms_with_no_defect": "In24 Ga24 Zn24 O96", "side_Å": 12.93, "film's_density_g/cm³": 5.84}, "charge": "+2", "metals_about_the_vacant_site_in_the_perfect_film": "InGaZn", "atoms_within_4_Å_of_the_defect_or_described_below,_by_their_numbers_in_this_cell,_xyz_in_Å": "the vacant site: 0.00 0.00 0.00; O 139: -0.62 -1.42 0.90; O 91: 0.63 1.59 0.92; In 7: -1.05 0.53 1.69; Ga 36: 1.74 1.40 -0.51; Zn 69: 1.26 -1.75 1.04; O 143: 2.11 0.04 -1.76; In 1: -2.55 0.78 -1.32; O 166: -0.51 -2.10 -2.09; O 136: -2.86 1.15 0.81; O 123: 1.15 2.57 -1.83; In 3: -1.80 -2.78 -0.61; O 116: -3.20 -1.16 -0.66; O 118: 2.68 -1.20 2.10; O 164: -1.82 2.95 -1.11; O 81: 3.48 1.33 0.23; O 153: 2.05 -3.13 -0.11; Zn 68: -0.86 -2.66 2.53; O 120: -1.56 -0.55 3.41; Ga 46: 1.19 2.65 2.50; O 159: -0.56 1.97 3.25; O 155: -2.07 0.30 -3.27", "atoms": [{"line": "O 1s of atom 139", "is": "the most changed O within 4 Å", "neighbours_(and_how_many_O_each_metal_has)": "Zn at 1.91 Å (4 O), Zn at 2.06 Å (5 O), In at 2.15 Å (5 O), In at 2.35 Å (6 O)", "from_the_defect_Å": 1.79, "in_the_perfect_film": "Zn at 1.95 Å (4 O), Zn at 1.97 Å (4 O), In at 2.14 Å (6 O), In at 2.28 Å (6 O)", "moved_from_there_Å": 1.41, "initial-state_shift_in_r²SCAN_eV": 0.47, "of_which_the_change_from_the_perfect_film_eV": 0.94, "shift_with_the_hole_eV": {"r²SCAN": 0.35, "LAK": 0.38, "HSE06": 0.35}}, {"line": "Zn 2p of atom 69", "is": "the most changed metal within 4 Å", "neighbours": "O at 1.85, 1.91, 1.96 and 2.16 Å; nearest metal Zn at 2.75 Å", "from_the_defect_Å": 2.4, "in_the_perfect_film": "O at 1.93, 1.97, 1.98 and 2.01 Å; nearest metal Ga at 3.05 Å", "moved_from_there_Å": 0.47, "initial-state_shift_in_r²SCAN_eV": 0.33, "of_which_the_change_from_the_perfect_film_eV": 0.48, "shift_with_the_hole_eV": {"r²SCAN": 0.09, "LAK": 0.08, "HSE06": 0.08}}], "other_atoms_within_4_Å": {"columns": "the atom (and its neighbours), its distance from the defect in Å, its initial-state shift in r²SCAN, and the change in that from the perfect film, in eV", "rows": ["O 91 (InGa2, was In2Ga2) 1.95 0.73 0.58", "In 7 (5 O) 2.06 0.56 0.09", "Ga 36 (4 O, was 5 O) 2.29 0.53 0.42", "O 143 (In2Ga) 2.74 0.42 0.55", "In 1 (5 O) 2.98 0.60 0.21", "O 166 (In2Zn) 3.01 -0.19 0.36", "O 136 (In2GaZn) 3.18 0.87 0.32", "O 123 (In3Ga) 3.36 0.27 0.26", "In 3 (6 O) 3.37 0.06 0.25", "O 116 (In2Zn) 3.47 -0.13 0.33", "O 118 (In2Zn) 3.61 -0.40 0.12", "O 164 (In4) 3.64 0.52 0.10", "O 81 (In2GaZn) 3.74 0.64 0.16", "O 153 (In2GaZn) 3.75 0.58 0.39", "Zn 68 (5 O, was 4 O) 3.77 0.38 -0.15", "O 120 (InGaZn2, was InGaZn) 3.79 0.22 -0.05", "Ga 46 (5 O) 3.83 0.20 0.09", "O 159 (InGa2Zn) 3.84 0.18 -0.01", "O 155 (InGaZn2) 3.88 0.04 0.13"]}, "initial-state_shifts_in_r²SCAN_of_the_cell's_95_O": {"mean_change_from_the_perfect_film_of_the_14_within_4_Å_eV": 0.3, "greatest_eV": {"here": 0.87, "at_the_same_sites_in_the_perfect_film": 0.64}, "number_over_+0.8_eV": {"here": 1, "at_the_same_sites_in_the_perfect_film": 0}}, "rough_addition_to_the_shifts_beside_the_defect_if_it_were_alone,_with_no_background_or_free_carriers,_as_a_point_charge_in_the_film's_calculated_static_permittivity_eV": 0.4, "mean_seconds_for_one_hole_on_16_vCPUs,_with_the_last_two_starting_from_r²SCAN's_orbitals": {"the start in PBEsol": 340, "r²SCAN": 533, "LAK": 615, "HSE06": 3307}, "run_times": ["r²SCAN ground state, with core levels and field gradients, in VASP, 2 runs (167 to 168 atoms): 600 to 1,333 s each on 16 vCPUs (AMD EPYC, Intel Xeon).", "single points with a core hole in r²SCAN, then LAK, then HSE06, in VASP, 2 runs (167 atoms): 4,654 to 4,938 s each on 16 vCPUs (AMD EPYC).", "LAK ground state, with core levels and field gradients, in VASP (167 atoms): 904 s on 16 vCPUs (AMD EPYC).", "HSE06 ground state, with core levels and field gradients, in VASP (167 atoms): 3,245 s on 16 vCPUs (AMD EPYC)."]}